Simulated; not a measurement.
{"material": "amorphous Si₀.₉Y₀.₁O₁.₉₅ on 4H-SiC", "family": "amorphous insulators on GaN and silicon carbide", "design": {"channel": "4H-SiC", "host": "Si", "guest": "Y", "share": 0.1, "nitrogen": 0}, "what": "one periodic stack of amorphous Si₀.₉Y₀.₁O₁.₉₅ and 4H-SiC(0001), with two interfaces", "formula": "Y4C120H24O82Si152", "method": "Quenched from the melt with the learned potential PET-MAD, and partly relaxed in r²SCAN with the channel's inner planes held. The barriers use this stack's line-up, HSE06 edges for the channel, and dielectric-dependent PBE0 edges for the vibrating glass. The channel is two mirrored halves, whose backs are capped with hydrogen and face each other across a gap.", "check_against_measurements": {"summary": "Barriers for holes were compared with 18 photoemission values from three groups, mostly of simple oxides on GaN. A change of insulator within one group's values was 0.63 eV off, against 1.03 eV for predicting no change, but among the metal oxides alone it was hardly better than predicting no change. Barriers for electrons failed the same check (1.6 eV off, no better than no change), and oxynitrides, the interface's own dipole and the other properties are unchecked.", "properties": {"barrier for holes": {"bar": "missed, with an error in a change of 0.63 eV, where 0.5 was allowed and predicting no change gives 1.03", "least_change_taken_as_resolved": "0.65 eV"}}, "failed": {"barrier for electrons": "an error in a change of 1.63 eV, against a bar of 0.50 and 1.60 for predicting no change"}}, "known_limit": "Against 12 measured cases on GaN and SiC, ten of this method's conduction edges were within about 0.8 eV, as often high as low. MgO's was about 3 eV too low, and that of an oxide of Al and Ti 1.5 eV too high. So a change in the barrier for electrons between insulators was no better than predicting none.", "caveats": ["By our own rule, a cell is partly crystallised if its cations' strongest Bragg peak is over half a perfect crystal's. Glassy ones have 0.15 to 0.4 of it, and some lie between.", "The hybrid's gaps of these glasses can miss those of real films by about 2 eV either way. Silica's is 9.9 eV against a measured 8.9 (Afanas'ev and Stesmans, 2000), and MgO's barriers on GaN are 2.3 eV for holes and 0.1 for electrons, against a measured 1.2 and 2.8 (Supardan and colleagues, 2019)."], "against_photoemission": "This very pair wasn't compared. In the check's SiO₂ on 4H-SiC, the insulator's conduction edge over the channel's valence edge is 0.13 eV above one group's measured value, and the barrier for holes is 0.88 eV above one group's measured value. This design may miss by another amount.", "quench_ps": 13.8, "partly_crystallised": false, "strongest_bragg_peak_of_the_cations": 0.217, "barriers_ev": {"electrons": 4.193, "holes": 1.529}, "r2scan_gap_at_one_k_point_ev": 0.561, "largest_force_left_ev_angstrom": 0.081, "structure_from_learned_potential": {"lattice_angstrom": [[9.228, 5.328, 0.0], [-9.228, 5.328, 0.0], [0.0, 0.0, 46.171]], "sites_fractional": [["Si", 0.9966, 0.5001, 0.594], ["Si", 0.1704, 0.8361, 0.5939], ["Si", 0.9984, 0.0024, 0.587], ["Si", 0.1613, 0.3413, 0.5944], ["Si", 0.3334, 0.6743, 0.593], ["Si", 0.3351, 0.1702, 0.592], ["Si", 0.497, 0.4979, 0.5938], ["Si", 0.6585, 0.8369, 0.593], ["Si", 0.4971, 0.0025, 0.5921], ["Si", 0.6618, 0.3351, 0.5939], ["Si", 0.8288, 0.6722, 0.5975], ["Si", 0.8328, 0.168, 0.5915], ["C", 0.163, 0.6671, 0.5798], ["C", 0.3305, 0.0023, 0.5788], ["C", 0.1651, 0.1722, 0.5812], ["C", 0.332, 0.5037, 0.5811], ["C", 0.4975, 0.837, 0.5781], ["C", 0.499, 0.3356, 0.5781], ["C", 0.6638, 0.6698, 0.5818], ["C", 0.8306, 0.9989, 0.5788], ["C", 0.6657, 0.1696, 0.5802], ["C", 0.8307, 0.5054, 0.5823], ["C", 0.9994, 0.8342, 0.5821], ["C", 0.9966, 0.3354, 0.5789], ["Si", 0.1662, 0.6666, 0.5391], ["Si", 0.3332, 0.0001, 0.5385], ["Si", 0.1668, 0.1683, 0.5386], ["Si", 0.3332, 0.5009, 0.5395], ["Si", 0.4993, 0.8335, 0.5382], ["Si", 0.5004, 0.3338, 0.5383], ["Si", 0.666, 0.6666, 0.5398], ["Si", 0.8325, 0.9994, 0.5378], ["Si", 0.6662, 0.1676, 0.539], ["Si", 0.8326, 0.5013, 0.54], ["Si", 0.9996, 0.8323, 0.539], ["Si", 0.9997, 0.3344, 0.5386], ["C", 0.1667, 0.5, 0.5255], ["C", 0.3333, 0.8333, 0.5255], ["C", 0.1667, 1.0, 0.5255], ["C", 0.3333, 0.3333, 0.5255], ["C", 0.5, 0.6667, 0.5255], ["C", 0.5, 0.1667, 0.5255], ["C", 0.6667, 0.5, 0.5255], ["C", 0.8333, 0.8333, 0.5255], ["C", 0.6667, 1.0, 0.5255], ["C", 0.8333, 0.3333, 0.5255], ["C", 0.0, 0.6667, 0.5255], ["C", 0.0, 0.1667, 0.5255], ["Si", 0.1667, 0.5, 0.4845], ["Si", 0.3333, 0.8333, 0.4845], ["Si", 0.1667, 1.0, 0.4845], ["Si", 0.3333, 0.3333, 0.4845], ["Si", 0.5, 0.6667, 0.4845], ["Si", 0.5, 0.1667, 0.4845], ["Si", 0.6667, 0.5, 0.4845], ["Si", 0.8333, 0.8333, 0.4845], ["Si", 0.6667, 1.0, 0.4845], ["Si", 0.8333, 0.3333, 0.4845], ["Si", 0.0, 0.6667, 0.4845], ["Si", 0.0, 0.1667, 0.4845], ["C", 0.1667, 0.6667, 0.4708], ["C", 0.3333, 0.0, 0.4708], ["C", 0.1667, 0.1667, 0.4708], ["C", 0.3333, 0.5, 0.4708], ["C", 0.5, 0.8333, 0.4708], ["C", 0.5, 0.3333, 0.4708], ["C", 0.6667, 0.6667, 0.4708], ["C", 0.8333, 0.0, 0.4708], ["C", 0.6667, 0.1667, 0.4708], ["C", 0.8333, 0.5, 0.4708], ["C", 0.0, 0.8333, 0.4708], ["C", 0.0, 0.3333, 0.4708], ["Si", 0.1667, 0.6667, 0.4299], ["Si", 0.3333, 0.0, 0.4299], ["Si", 0.1667, 0.1667, 0.4299], ["Si", 0.3333, 0.5, 0.4299], ["Si", 0.5, 0.8333, 0.4299], ["Si", 0.5, 0.3333, 0.4299], ["Si", 0.6667, 0.6667, 0.4299], ["Si", 0.8333, 0.0, 0.4299], ["Si", 0.6667, 0.1667, 0.4299], ["Si", 0.8333, 0.5, 0.4299], ["Si", 0.0, 0.8333, 0.4299], ["Si", 0.0, 0.3333, 0.4299], ["C", 1.0, 0.5, 0.4164], ["C", 0.1667, 0.8333, 0.4164], ["C", 0.0, 0.0, 0.4164], ["C", 0.1667, 0.3333, 0.4164], ["C", 0.3333, 0.6667, 0.4164], ["C", 0.3333, 0.1667, 0.4164], ["C", 0.5, 0.5, 0.4164], ["C", 0.6667, 0.8333, 0.4164], ["C", 0.5, 1.0, 0.4164], ["C", 0.6667, 0.3333, 0.4164], ["C", 0.8333, 0.6667, 0.4164], ["C", 0.8333, 0.1667, 0.4164], ["Si", 1.0, 0.5, 0.3754], ["Si", 0.1667, 0.8333, 0.3754], ["Si", 0.0, 0.0, 0.3754], ["Si", 0.1667, 0.3333, 0.3754], ["Si", 0.3333, 0.6667, 0.3754], ["Si", 0.3333, 0.1667, 0.3754], ["Si", 0.5, 0.5, 0.3754], ["Si", 0.6667, 0.8333, 0.3754], ["Si", 0.5, 1.0, 0.3754], ["Si", 0.6667, 0.3333, 0.3754], ["Si", 0.8333, 0.6667, 0.3754], ["Si", 0.8333, 0.1667, 0.3754], ["C", 0.1667, 0.6667, 0.3617], ["C", 0.3333, 0.0, 0.3617], ["C", 0.1667, 0.1667, 0.3617], ["C", 0.3333, 0.5, 0.3617], ["C", 0.5, 0.8333, 0.3617], ["C", 0.5, 0.3333, 0.3617], ["C", 0.6667, 0.6667, 0.3617], ["C", 0.8333, 0.0, 0.3617], ["C", 0.6667, 0.1667, 0.3617], ["C", 0.8333, 0.5, 0.3617], ["C", 0.0, 0.8333, 0.3617], ["C", 0.0, 0.3333, 0.3617], ["H", 0.1667, 0.6667, 0.3386], ["H", 0.3333, 0.0, 0.3386], ["H", 0.1667, 0.1667, 0.3386], ["H", 0.3333, 0.5, 0.3386], ["H", 0.5, 0.8333, 0.3386], ["H", 0.5, 0.3333, 0.3386], ["H", 0.6667, 0.6667, 0.3386], ["H", 0.8333, 0.0, 0.3386], ["H", 0.6667, 0.1667, 0.3386], ["H", 0.8333, 0.5, 0.3386], ["H", 0.0, 0.8333, 0.3386], ["H", 0.0, 0.3333, 0.3386], ["Si", 0.0021, 0.5028, 0.0011], ["Si", 0.1633, 0.8294, 0.9983], ["Si", 0.9978, 0.9959, 0.0024], ["Si", 0.169, 0.335, 0.0072], ["Si", 0.3398, 0.6724, 0.996], ["Si", 0.3315, 0.1715, 0.9974], ["Si", 0.5089, 0.5047, 0.9968], ["Si", 0.6699, 0.8386, 0.0001], ["Si", 0.4982, 0.9965, 0.9981], ["Si", 0.6598, 0.3239, 0.9983], ["Si", 0.8323, 0.6616, 0.0013], ["Si", 0.8333, 0.17, 0.001], ["C", 0.1713, 0.6684, 0.0129], ["C", 0.33, 0.001, 0.0109], ["C", 0.1654, 0.1656, 0.0139], ["C", 0.3374, 0.5024, 0.0113], ["C", 0.5017, 0.833, 0.0132], ["C", 0.499, 0.3337, 0.0123], ["C", 0.6699, 0.6708, 0.0132], ["C", 0.8346, 0.0035, 0.0143], ["C", 0.6645, 0.1637, 0.0136], ["C", 0.8293, 0.493, 0.0137], ["C", 0.9999, 0.83, 0.0143], ["C", 0.0021, 0.3361, 0.014], ["Si", 0.1684, 0.6681, 0.0539], ["Si", 0.3328, 0.0002, 0.0532], ["Si", 0.1671, 0.1661, 0.0554], ["Si", 0.3351, 0.5017, 0.0542], ["Si", 0.5, 0.8333, 0.054], ["Si", 0.5003, 0.3334, 0.0536], ["Si", 0.6671, 0.6673, 0.0542], ["Si", 0.8324, 0.9999, 0.055], ["Si", 0.6655, 0.1658, 0.0543], ["Si", 0.8318, 0.4984, 0.0545], ["Si", 0.0001, 0.8321, 0.0549], ["Si", 0.9999, 0.3341, 0.0556], ["C", 0.1667, 0.5, 0.068], ["C", 0.3333, 0.8333, 0.068], ["C", 0.1667, 1.0, 0.068], ["C", 0.3333, 0.3333, 0.068], ["C", 0.5, 0.6667, 0.068], ["C", 0.5, 0.1667, 0.068], ["C", 0.6667, 0.5, 0.068], ["C", 0.8333, 0.8333, 0.068], ["C", 0.6667, 1.0, 0.068], ["C", 0.8333, 0.3333, 0.068], ["C", 0.0, 0.6667, 0.068], ["C", 0.0, 0.1667, 0.068], ["Si", 0.1667, 0.5, 0.1091], ["Si", 0.3333, 0.8333, 0.1091], ["Si", 0.1667, 1.0, 0.1091], ["Si", 0.3333, 0.3333, 0.1091], ["Si", 0.5, 0.6667, 0.1091], ["Si", 0.5, 0.1667, 0.1091], ["Si", 0.6667, 0.5, 0.1091], ["Si", 0.8333, 0.8333, 0.1091], ["Si", 0.6667, 1.0, 0.1091], ["Si", 0.8333, 0.3333, 0.1091], ["Si", 0.0, 0.6667, 0.1091], ["Si", 0.0, 0.1667, 0.1091], ["C", 0.1667, 0.6667, 0.1227], ["C", 0.3333, 0.0, 0.1227], ["C", 0.1667, 0.1667, 0.1227], ["C", 0.3333, 0.5, 0.1227], ["C", 0.5, 0.8333, 0.1227], ["C", 0.5, 0.3333, 0.1227], ["C", 0.6667, 0.6667, 0.1227], ["C", 0.8333, 0.0, 0.1227], ["C", 0.6667, 0.1667, 0.1227], ["C", 0.8333, 0.5, 0.1227], ["C", 0.0, 0.8333, 0.1227], ["C", 0.0, 0.3333, 0.1227], ["Si", 0.1667, 0.6667, 0.1636], ["Si", 0.3333, 0.0, 0.1636], ["Si", 0.1667, 0.1667, 0.1636], ["Si", 0.3333, 0.5, 0.1636], ["Si", 0.5, 0.8333, 0.1636], ["Si", 0.5, 0.3333, 0.1636], ["Si", 0.6667, 0.6667, 0.1636], ["Si", 0.8333, 0.0, 0.1636], ["Si", 0.6667, 0.1667, 0.1636], ["Si", 0.8333, 0.5, 0.1636], ["Si", 0.0, 0.8333, 0.1636], ["Si", 0.0, 0.3333, 0.1636], ["C", 1.0, 0.5, 0.1771], ["C", 0.1667, 0.8333, 0.1771], ["C", 0.0, 0.0, 0.1771], ["C", 0.1667, 0.3333, 0.1771], ["C", 0.3333, 0.6667, 0.1771], ["C", 0.3333, 0.1667, 0.1771], ["C", 0.5, 0.5, 0.1771], ["C", 0.6667, 0.8333, 0.1771], ["C", 0.5, 1.0, 0.1771], ["C", 0.6667, 0.3333, 0.1771], ["C", 0.8333, 0.6667, 0.1771], ["C", 0.8333, 0.1667, 0.1771], ["Si", 1.0, 0.5, 0.2181], ["Si", 0.1667, 0.8333, 0.2181], ["Si", 0.0, 0.0, 0.2181], ["Si", 0.1667, 0.3333, 0.2181], ["Si", 0.3333, 0.6667, 0.2181], ["Si", 0.3333, 0.1667, 0.2181], ["Si", 0.5, 0.5, 0.2181], ["Si", 0.6667, 0.8333, 0.2181], ["Si", 0.5, 1.0, 0.2181], ["Si", 0.6667, 0.3333, 0.2181], ["Si", 0.8333, 0.6667, 0.2181], ["Si", 0.8333, 0.1667, 0.2181], ["C", 0.1667, 0.6667, 0.2318], ["C", 0.3333, 0.0, 0.2318], ["C", 0.1667, 0.1667, 0.2318], ["C", 0.3333, 0.5, 0.2318], ["C", 0.5, 0.8333, 0.2318], ["C", 0.5, 0.3333, 0.2318], ["C", 0.6667, 0.6667, 0.2318], ["C", 0.8333, 0.0, 0.2318], ["C", 0.6667, 0.1667, 0.2318], ["C", 0.8333, 0.5, 0.2318], ["C", 0.0, 0.8333, 0.2318], ["C", 0.0, 0.3333, 0.2318], ["H", 0.1667, 0.6667, 0.255], ["H", 0.3333, 0.0, 0.255], ["H", 0.1667, 0.1667, 0.255], ["H", 0.3333, 0.5, 0.255], ["H", 0.5, 0.8333, 0.255], ["H", 0.5, 0.3333, 0.255], ["H", 0.6667, 0.6667, 0.255], ["H", 0.8333, 0.0, 0.255], ["H", 0.6667, 0.1667, 0.255], ["H", 0.8333, 0.5, 0.255], ["H", 0.0, 0.8333, 0.255], ["H", 0.0, 0.3333, 0.255], ["O", 0.7066, 0.6999, 0.6839], ["O", 0.2227, 0.0711, 0.8611], ["Si", 0.2962, 0.5334, 0.6918], ["O", 0.5937, 0.1876, 0.8054], ["Si", 0.855, 0.9307, 0.9461], ["O", 0.3631, 0.8663, 0.6764], ["O", 0.9308, 0.4703, 0.8657], ["Si", 0.7697, 0.0069, 0.7429], ["O", 0.6366, 0.3294, 0.6291], ["O", 0.1497, 0.5739, 0.9014], ["Y", 0.6333, 0.5269, 0.9203], ["O", 0.2829, 0.3861, 0.6792], ["O", 0.2123, 0.8273, 0.8788], ["O", 0.9655, 0.3002, 0.6738], ["Si", 0.2534, 0.9434, 0.8525], ["O", 0.3585, 0.6636, 0.7724], ["O", 0.5212, 0.3897, 0.8008], ["O", 0.6674, 0.0765, 0.7503], ["O", 0.411, 0.364, 0.915], ["Si", 0.3619, 0.927, 0.7089], ["Si", 0.5974, 0.711, 0.708], ["O", 0.4193, 0.0095, 0.8442], ["O", 0.46, 0.5863, 0.8215], ["O", 0.6706, 0.1181, 0.9229], ["Si", 0.0296, 0.5038, 0.8362], ["O", 0.4227, 0.9193, 0.7904], ["Si", 0.8883, 0.9241, 0.8004], ["O", 0.6955, 0.66, 0.8795], ["O", 0.1842, 0.102, 0.6804], ["Si", 0.839, 0.1973, 0.6957], ["O", 0.1288, 0.7973, 0.9627], ["O", 0.342, 0.7059, 0.6277], ["O", 0.0317, 0.9925, 0.7298], ["O", 0.1557, 0.8585, 0.8252], ["Si", 0.3689, 0.5482, 0.7516], ["O", 0.602, 0.2894, 0.7544], ["O", 0.1663, 0.1144, 0.9131], ["Si", 0.6006, 0.2244, 0.9298], ["O", 0.3232, 0.4133, 0.7736], ["O", 0.8371, 0.1477, 0.626], ["Si", 0.7941, 0.8216, 0.8915], ["O", 0.6845, 0.8841, 0.8937], ["O", 0.6976, 0.8683, 0.9638], ["O", 0.6292, 0.9705, 0.8274], ["Si", 0.8411, 0.1855, 0.9316], ["O", 0.251, 0.5087, 0.7256], ["Si", 0.0965, 0.9604, 0.7019], ["O", 0.5358, 0.5256, 0.9632], ["O", 0.3156, 0.2633, 0.7262], ["Si", 0.0722, 0.4205, 0.6514], ["O", 0.4791, 0.9899, 0.6272], ["Y", 0.5827, 0.772, 0.8478], ["O", 0.9707, 0.8353, 0.7882], ["Si", 0.3266, 0.7954, 0.7681], ["O", 0.883, 0.9472, 0.6522], ["O", 0.3433, 0.1313, 0.7794], ["O", 0.0629, 0.1924, 0.8646], ["Si", 0.9866, 0.6469, 0.9515], ["O", 0.1584, 0.7533, 0.7726], ["O", 0.8521, 0.1987, 0.9666], ["Si", 0.7693, 0.0043, 0.6469], ["O", 0.8942, 0.1363, 0.722], ["O", 0.65, 0.8659, 0.6276], ["O", 0.0249, 0.3542, 0.825], ["Si", 0.9738, 0.4857, 0.8998], ["O", 0.8243, 0.9615, 0.771], ["O", 0.3504, 0.1869, 0.6268], ["O", 0.9893, 0.8211, 0.6812], ["O", 0.6401, 0.2977, 0.9632], ["Si", 0.0847, 0.2404, 0.8307], ["O", 0.5262, 0.6007, 0.7355], ["Si", 0.06, 0.7549, 0.7996], ["O", 0.682, 0.87, 0.7214], ["O", 0.8313, 0.693, 0.6328], ["O", 0.2544, 0.3104, 0.8232], ["O", 0.4288, 0.129, 0.9224], ["O", 0.7864, 0.8377, 0.8258], ["O", 0.9547, 0.922, 0.8786], ["O", 0.3611, 0.686, 0.9617], ["Si", 0.247, 0.6942, 0.8776], ["O", 0.9997, 0.513, 0.9658], ["Si", 0.848, 0.7845, 0.6633], ["O", 0.4968, 0.4726, 0.6287], ["Si", 0.5105, 0.2476, 0.7853], ["O", 0.9327, 0.3333, 0.9149], ["O", 0.209, 0.9131, 0.7133], ["Si", 0.6277, 0.1866, 0.733], ["O", 0.9955, 0.4834, 0.6292], ["Y", 0.1756, 0.1503, 0.7615], ["O", 0.9815, 0.5861, 0.8123], ["O", 0.1948, 0.8403, 0.629], ["Si", 0.4908, 0.3255, 0.6424], ["Si", 0.5229, 0.0224, 0.817], ["O", 0.6845, 0.3631, 0.9097], ["O", 0.7585, 0.2772, 0.7095], ["Si", 0.3988, 0.4344, 0.8071], ["Si", 0.3102, 0.2595, 0.6924], ["O", 0.8278, 0.7974, 0.9258], ["O", 0.9907, 0.9842, 0.9674], ["O", 0.306, 0.1889, 0.9633], ["O", 0.725, 0.0559, 0.6756], ["O", 0.4675, 0.3044, 0.6762], ["O", 0.0162, 0.0994, 0.8078], ["O", 0.1838, 0.5546, 0.6713], ["O", 0.4127, 0.7541, 0.8852], ["O", 0.9405, 0.6006, 0.9182], ["O", 0.3747, 0.8312, 0.7341], ["Si", 0.1003, 0.0778, 0.8805], ["Si", 0.3275, 0.2051, 0.9275], ["O", 0.4966, 0.9874, 0.9639], ["O", 0.146, 0.3538, 0.629], ["O", 0.4908, 0.091, 0.7118], ["O", 0.8454, 0.6479, 0.9659], ["Y", 0.5062, 0.8531, 0.9289], ["Si", 0.3424, 0.8474, 0.6427], ["O", 0.198, 0.6174, 0.8456], ["O", 0.8916, 0.0688, 0.9259], ["O", 0.4569, 0.6731, 0.6879]]}, "structure_after_r2scan": {"lattice_angstrom": [[9.228, 5.328, 0.0], [-9.228, 5.328, 0.0], [0.0, 0.0, 46.171]], "sites_fractional": [["Si", 0.9982, 0.4983, 0.5946], ["Si", 0.172, 0.8348, 0.5946], ["Si", 0.9984, 0.0007, 0.5881], ["Si", 0.1622, 0.3388, 0.5947], ["Si", 0.3339, 0.6722, 0.5935], ["Si", 0.3362, 0.1691, 0.5926], ["Si", 0.4984, 0.4968, 0.5942], ["Si", 0.6592, 0.8343, 0.5931], ["Si", 0.4979, 0.0008, 0.5927], ["Si", 0.6634, 0.3337, 0.5939], ["Si", 0.8305, 0.6697, 0.5973], ["Si", 0.8333, 0.1661, 0.5918], ["C", 0.1637, 0.6657, 0.5801], ["C", 0.3317, 0.0015, 0.5792], ["C", 0.1656, 0.1702, 0.5814], ["C", 0.333, 0.5021, 0.5814], ["C", 0.498, 0.8352, 0.5783], ["C", 0.4999, 0.3345, 0.5783], ["C", 0.665, 0.668, 0.5818], ["C", 0.8311, 0.9973, 0.5788], ["C", 0.6664, 0.168, 0.5803], ["C", 0.8324, 0.5035, 0.5823], ["C", 0.0008, 0.8333, 0.5823], ["C", 0.9973, 0.3337, 0.5792], ["Si", 0.1663, 0.6663, 0.5394], ["Si", 0.3334, 0.0, 0.5389], ["Si", 0.1667, 0.1677, 0.5388], ["Si", 0.3333, 0.5007, 0.5397], ["Si", 0.4993, 0.8331, 0.5385], ["Si", 0.5005, 0.3335, 0.5386], ["Si", 0.666, 0.6661, 0.5399], ["Si", 0.8326, 0.9991, 0.538], ["Si", 0.6663, 0.1672, 0.5392], ["Si", 0.8329, 0.5008, 0.5402], ["Si", 0.0001, 0.8325, 0.5392], ["Si", 0.9997, 0.3341, 0.5389], ["C", 0.1667, 0.5, 0.5255], ["C", 0.3333, 0.8333, 0.5255], ["C", 0.1667, 1.0, 0.5255], ["C", 0.3333, 0.3333, 0.5255], ["C", 0.5, 0.6667, 0.5255], ["C", 0.5, 0.1667, 0.5255], ["C", 0.6667, 0.5, 0.5255], ["C", 0.8333, 0.8333, 0.5255], ["C", 0.6667, 1.0, 0.5255], ["C", 0.8333, 0.3333, 0.5255], ["C", 0.0, 0.6667, 0.5255], ["C", 0.0, 0.1667, 0.5255], ["Si", 0.1667, 0.5, 0.4845], ["Si", 0.3333, 0.8333, 0.4845], ["Si", 0.1667, 1.0, 0.4845], ["Si", 0.3333, 0.3333, 0.4845], ["Si", 0.5, 0.6667, 0.4845], ["Si", 0.5, 0.1667, 0.4845], ["Si", 0.6667, 0.5, 0.4845], ["Si", 0.8333, 0.8333, 0.4845], ["Si", 0.6667, 1.0, 0.4845], ["Si", 0.8333, 0.3333, 0.4845], ["Si", 0.0, 0.6667, 0.4845], ["Si", 0.0, 0.1667, 0.4845], ["C", 0.1667, 0.6667, 0.4708], ["C", 0.3333, 0.0, 0.4708], ["C", 0.1667, 0.1667, 0.4708], ["C", 0.3333, 0.5, 0.4708], ["C", 0.5, 0.8333, 0.4708], ["C", 0.5, 0.3333, 0.4708], ["C", 0.6667, 0.6667, 0.4708], ["C", 0.8333, 0.0, 0.4708], ["C", 0.6667, 0.1667, 0.4708], ["C", 0.8333, 0.5, 0.4708], ["C", 0.0, 0.8333, 0.4708], ["C", 0.0, 0.3333, 0.4708], ["Si", 0.1667, 0.6667, 0.4299], ["Si", 0.3333, 0.0, 0.4299], ["Si", 0.1667, 0.1667, 0.4299], ["Si", 0.3333, 0.5, 0.4299], ["Si", 0.5, 0.8333, 0.4299], ["Si", 0.5, 0.3333, 0.4299], ["Si", 0.6667, 0.6667, 0.4299], ["Si", 0.8333, 0.0, 0.4299], ["Si", 0.6667, 0.1667, 0.4299], ["Si", 0.8333, 0.5, 0.4299], ["Si", 0.0, 0.8333, 0.4299], ["Si", 0.0, 0.3333, 0.4299], ["C", 1.0, 0.5, 0.4164], ["C", 0.1667, 0.8333, 0.4164], ["C", 0.0, 0.0, 0.4164], ["C", 0.1667, 0.3333, 0.4164], ["C", 0.3333, 0.6667, 0.4164], ["C", 0.3333, 0.1667, 0.4164], ["C", 0.5, 0.5, 0.4164], ["C", 0.6667, 0.8333, 0.4164], ["C", 0.5, 1.0, 0.4164], ["C", 0.6667, 0.3333, 0.4164], ["C", 0.8333, 0.6667, 0.4164], ["C", 0.8333, 0.1667, 0.4164], ["Si", 1.0, 0.5, 0.3754], ["Si", 0.1667, 0.8333, 0.3754], ["Si", 0.0, 0.0, 0.3754], ["Si", 0.1667, 0.3333, 0.3754], ["Si", 0.3333, 0.6667, 0.3754], ["Si", 0.3333, 0.1667, 0.3754], ["Si", 0.5, 0.5, 0.3754], ["Si", 0.6667, 0.8333, 0.3754], ["Si", 0.5, 1.0, 0.3754], ["Si", 0.6667, 0.3333, 0.3754], ["Si", 0.8333, 0.6667, 0.3754], ["Si", 0.8333, 0.1667, 0.3754], ["C", 0.1667, 0.6667, 0.3617], ["C", 0.3333, 0.0, 0.3617], ["C", 0.1667, 0.1667, 0.3617], ["C", 0.3333, 0.5, 0.3617], ["C", 0.5, 0.8333, 0.3617], ["C", 0.5, 0.3333, 0.3617], ["C", 0.6667, 0.6667, 0.3617], ["C", 0.8333, 0.0, 0.3617], ["C", 0.6667, 0.1667, 0.3617], ["C", 0.8333, 0.5, 0.3617], ["C", 0.0, 0.8333, 0.3617], ["C", 0.0, 0.3333, 0.3617], ["H", 0.1667, 0.6667, 0.3386], ["H", 0.3333, 0.0, 0.3386], ["H", 0.1667, 0.1667, 0.3386], ["H", 0.3333, 0.5, 0.3386], ["H", 0.5, 0.8333, 0.3386], ["H", 0.5, 0.3333, 0.3386], ["H", 0.6667, 0.6667, 0.3386], ["H", 0.8333, 0.0, 0.3386], ["H", 0.6667, 0.1667, 0.3386], ["H", 0.8333, 0.5, 0.3386], ["H", 0.0, 0.8333, 0.3386], ["H", 0.0, 0.3333, 0.3386], ["Si", 0.0018, 0.5016, 0.0013], ["Si", 0.163, 0.8282, 0.9985], ["Si", 0.9977, 0.9956, 0.0027], ["Si", 0.1689, 0.3339, 0.007], ["Si", 0.3397, 0.6709, 0.9964], ["Si", 0.3312, 0.1694, 0.9979], ["Si", 0.5082, 0.5031, 0.9972], ["Si", 0.671, 0.8374, 1.0], ["Si", 0.4991, 0.9954, 0.9983], ["Si", 0.6598, 0.3227, 0.9988], ["Si", 0.8328, 0.6603, 0.0011], ["Si", 0.8334, 0.1687, 0.0012], ["C", 0.171, 0.6674, 0.0131], ["C", 0.3305, 0.9996, 0.0111], ["C", 0.1654, 0.1648, 0.0142], ["C", 0.3373, 0.5013, 0.0117], ["C", 0.5026, 0.8321, 0.0133], ["C", 0.4989, 0.3324, 0.0125], ["C", 0.6703, 0.6696, 0.0131], ["C", 0.8346, 0.0026, 0.0145], ["C", 0.665, 0.1628, 0.0138], ["C", 0.8292, 0.4919, 0.0139], ["C", 0.9998, 0.8296, 0.0144], ["C", 0.0021, 0.335, 0.0142], ["Si", 0.1684, 0.6679, 0.0539], ["Si", 0.3329, 0.9998, 0.0531], ["Si", 0.1669, 0.1661, 0.0554], ["Si", 0.3347, 0.5011, 0.0542], ["Si", 0.5004, 0.8332, 0.0539], ["Si", 0.5002, 0.333, 0.0535], ["Si", 0.6674, 0.6672, 0.054], ["Si", 0.8322, 0.9997, 0.0549], ["Si", 0.6656, 0.1654, 0.0542], ["Si", 0.8317, 0.4981, 0.0544], ["Si", 0.9999, 0.8319, 0.0547], ["Si", 0.0, 0.3339, 0.0555], ["C", 0.1667, 0.5, 0.068], ["C", 0.3333, 0.8333, 0.068], ["C", 0.1667, 1.0, 0.068], ["C", 0.3333, 0.3333, 0.068], ["C", 0.5, 0.6667, 0.068], ["C", 0.5, 0.1667, 0.068], ["C", 0.6667, 0.5, 0.068], ["C", 0.8333, 0.8333, 0.068], ["C", 0.6667, 1.0, 0.068], ["C", 0.8333, 0.3333, 0.068], ["C", 0.0, 0.6667, 0.068], ["C", 0.0, 0.1667, 0.068], ["Si", 0.1667, 0.5, 0.1091], ["Si", 0.3333, 0.8333, 0.1091], ["Si", 0.1667, 1.0, 0.1091], ["Si", 0.3333, 0.3333, 0.1091], ["Si", 0.5, 0.6667, 0.1091], ["Si", 0.5, 0.1667, 0.1091], ["Si", 0.6667, 0.5, 0.1091], ["Si", 0.8333, 0.8333, 0.1091], ["Si", 0.6667, 1.0, 0.1091], ["Si", 0.8333, 0.3333, 0.1091], ["Si", 0.0, 0.6667, 0.1091], ["Si", 0.0, 0.1667, 0.1091], ["C", 0.1667, 0.6667, 0.1227], ["C", 0.3333, 0.0, 0.1227], ["C", 0.1667, 0.1667, 0.1227], ["C", 0.3333, 0.5, 0.1227], ["C", 0.5, 0.8333, 0.1227], ["C", 0.5, 0.3333, 0.1227], ["C", 0.6667, 0.6667, 0.1227], ["C", 0.8333, 0.0, 0.1227], ["C", 0.6667, 0.1667, 0.1227], ["C", 0.8333, 0.5, 0.1227], ["C", 0.0, 0.8333, 0.1227], ["C", 0.0, 0.3333, 0.1227], ["Si", 0.1667, 0.6667, 0.1636], ["Si", 0.3333, 0.0, 0.1636], ["Si", 0.1667, 0.1667, 0.1636], ["Si", 0.3333, 0.5, 0.1636], ["Si", 0.5, 0.8333, 0.1636], ["Si", 0.5, 0.3333, 0.1636], ["Si", 0.6667, 0.6667, 0.1636], ["Si", 0.8333, 0.0, 0.1636], ["Si", 0.6667, 0.1667, 0.1636], ["Si", 0.8333, 0.5, 0.1636], ["Si", 0.0, 0.8333, 0.1636], ["Si", 0.0, 0.3333, 0.1636], ["C", 1.0, 0.5, 0.1771], ["C", 0.1667, 0.8333, 0.1771], ["C", 0.0, 0.0, 0.1771], ["C", 0.1667, 0.3333, 0.1771], ["C", 0.3333, 0.6667, 0.1771], ["C", 0.3333, 0.1667, 0.1771], ["C", 0.5, 0.5, 0.1771], ["C", 0.6667, 0.8333, 0.1771], ["C", 0.5, 1.0, 0.1771], ["C", 0.6667, 0.3333, 0.1771], ["C", 0.8333, 0.6667, 0.1771], ["C", 0.8333, 0.1667, 0.1771], ["Si", 1.0, 0.5, 0.2181], ["Si", 0.1667, 0.8333, 0.2181], ["Si", 0.0, 0.0, 0.2181], ["Si", 0.1667, 0.3333, 0.2181], ["Si", 0.3333, 0.6667, 0.2181], ["Si", 0.3333, 0.1667, 0.2181], ["Si", 0.5, 0.5, 0.2181], ["Si", 0.6667, 0.8333, 0.2181], ["Si", 0.5, 1.0, 0.2181], ["Si", 0.6667, 0.3333, 0.2181], ["Si", 0.8333, 0.6667, 0.2181], ["Si", 0.8333, 0.1667, 0.2181], ["C", 0.1667, 0.6667, 0.2318], ["C", 0.3333, 0.0, 0.2318], ["C", 0.1667, 0.1667, 0.2318], ["C", 0.3333, 0.5, 0.2318], ["C", 0.5, 0.8333, 0.2318], ["C", 0.5, 0.3333, 0.2318], ["C", 0.6667, 0.6667, 0.2318], ["C", 0.8333, 0.0, 0.2318], ["C", 0.6667, 0.1667, 0.2318], ["C", 0.8333, 0.5, 0.2318], ["C", 0.0, 0.8333, 0.2318], ["C", 0.0, 0.3333, 0.2318], ["H", 0.1667, 0.6667, 0.255], ["H", 0.3333, 0.0, 0.255], ["H", 0.1667, 0.1667, 0.255], ["H", 0.3333, 0.5, 0.255], ["H", 0.5, 0.8333, 0.255], ["H", 0.5, 0.3333, 0.255], ["H", 0.6667, 0.6667, 0.255], ["H", 0.8333, 0.0, 0.255], ["H", 0.6667, 0.1667, 0.255], ["H", 0.8333, 0.5, 0.255], ["H", 0.0, 0.8333, 0.255], ["H", 0.0, 0.3333, 0.255], ["O", 0.7134, 0.6965, 0.6829], ["O", 0.2246, 0.0575, 0.8622], ["Si", 0.2987, 0.5157, 0.6923], ["O", 0.609, 0.1745, 0.806], ["Si", 0.8585, 0.9317, 0.9457], ["O", 0.3708, 0.8594, 0.6771], ["O", 0.9392, 0.4637, 0.8655], ["Si", 0.7733, 0.9956, 0.7421], ["O", 0.6403, 0.3285, 0.6291], ["O", 0.1582, 0.5653, 0.9014], ["Y", 0.6203, 0.5173, 0.9203], ["O", 0.2802, 0.3653, 0.6802], ["O", 0.2255, 0.8187, 0.8792], ["O", 0.9632, 0.2929, 0.6735], ["Si", 0.2604, 0.934, 0.8529], ["O", 0.3715, 0.6507, 0.7729], ["O", 0.527, 0.37, 0.8034], ["O", 0.6714, 0.0648, 0.7501], ["O", 0.4007, 0.354, 0.9158], ["Si", 0.3646, 0.9128, 0.7102], ["Si", 0.6021, 0.7002, 0.7073], ["O", 0.4264, 0.0084, 0.8443], ["O", 0.4594, 0.5635, 0.8237], ["O", 0.671, 0.1162, 0.9233], ["Si", 0.0359, 0.4935, 0.8358], ["O", 0.44, 0.9018, 0.7929], ["Si", 0.8914, 0.9084, 0.7992], ["O", 0.701, 0.6552, 0.8803], ["O", 0.2065, 0.0869, 0.6812], ["Si", 0.8394, 0.1867, 0.6956], ["O", 0.1286, 0.7955, 0.9631], ["O", 0.342, 0.7017, 0.6283], ["O", 0.0477, 0.9905, 0.7297], ["O", 0.1596, 0.8452, 0.8263], ["Si", 0.3813, 0.5367, 0.7517], ["O", 0.6122, 0.2805, 0.7557], ["O", 0.1617, 0.0995, 0.9135], ["Si", 0.5986, 0.22, 0.9305], ["O", 0.3411, 0.4026, 0.7734], ["O", 0.8374, 0.1431, 0.6263], ["Si", 0.7991, 0.8152, 0.893], ["O", 0.6856, 0.8711, 0.8978], ["O", 0.7008, 0.8663, 0.9636], ["O", 0.6383, 0.9622, 0.8327], ["Si", 0.8415, 0.1841, 0.9319], ["O", 0.2594, 0.4952, 0.7264], ["Si", 0.1069, 0.9478, 0.7025], ["O", 0.5351, 0.5236, 0.9636], ["O", 0.3303, 0.2528, 0.7271], ["Si", 0.0729, 0.4143, 0.6517], ["O", 0.4812, 0.9867, 0.6278], ["Y", 0.5897, 0.7536, 0.8481], ["O", 0.984, 0.8283, 0.7878], ["Si", 0.3419, 0.7848, 0.7695], ["O", 0.8904, 0.9437, 0.6505], ["O", 0.3559, 0.1144, 0.7803], ["O", 0.0729, 0.1885, 0.8645], ["Si", 0.9881, 0.645, 0.9512], ["O", 0.1751, 0.7456, 0.774], ["O", 0.8521, 0.196, 0.9668], ["Si", 0.7731, 0.9982, 0.6465], ["O", 0.8971, 0.125, 0.7213], ["O", 0.6517, 0.8604, 0.6277], ["O", 0.03, 0.3433, 0.8247], ["Si", 0.9831, 0.4848, 0.8996], ["O", 0.8301, 0.9488, 0.7697], ["O", 0.3539, 0.1877, 0.6274], ["O", 0.9944, 0.8164, 0.6809], ["O", 0.6367, 0.2928, 0.9638], ["Si", 0.0863, 0.2267, 0.8302], ["O", 0.537, 0.5899, 0.7349], ["Si", 0.07, 0.7454, 0.7997], ["O", 0.6825, 0.8589, 0.7208], ["O", 0.8365, 0.6873, 0.6325], ["O", 0.2532, 0.2878, 0.8209], ["O", 0.4266, 0.1223, 0.9233], ["O", 0.7821, 0.8127, 0.8228], ["O", 0.9512, 0.9178, 0.8773], ["O", 0.3617, 0.6841, 0.9622], ["Si", 0.256, 0.6828, 0.877], ["O", 0.0001, 0.5116, 0.966], ["Si", 0.8551, 0.7807, 0.6626], ["O", 0.5004, 0.472, 0.6292], ["Si", 0.5223, 0.2333, 0.7867], ["O", 0.9331, 0.3341, 0.916], ["O", 0.2048, 0.8828, 0.7143], ["Si", 0.6296, 0.175, 0.7335], ["O", 0.9998, 0.4818, 0.6298], ["Y", 0.1913, 0.1399, 0.7627], ["O", 0.9881, 0.5758, 0.8119], ["O", 0.1981, 0.8385, 0.6297], ["Si", 0.496, 0.3255, 0.6426], ["Si", 0.5354, 0.0119, 0.8192], ["O", 0.6793, 0.3603, 0.9108], ["O", 0.7572, 0.2641, 0.7095], ["Si", 0.4048, 0.4166, 0.8077], ["Si", 0.3222, 0.2478, 0.6933], ["O", 0.8463, 0.8005, 0.9264], ["O", 0.991, 0.9866, 0.9678], ["O", 0.3032, 0.1834, 0.9639], ["O", 0.7272, 0.0442, 0.6756], ["O", 0.4805, 0.3048, 0.6766], ["O", 0.0121, 0.0822, 0.8085], ["O", 0.187, 0.5414, 0.6726], ["O", 0.4204, 0.7383, 0.8847], ["O", 0.9511, 0.6007, 0.9176], ["O", 0.3879, 0.8231, 0.7354], ["Si", 0.1022, 0.0686, 0.8804], ["Si", 0.3221, 0.1944, 0.9281], ["O", 0.4988, 0.9843, 0.9642], ["O", 0.1469, 0.3484, 0.6294], ["O", 0.4862, 0.0803, 0.7137], ["O", 0.8464, 0.6434, 0.9659], ["Y", 0.5048, 0.8472, 0.9288], ["Si", 0.3454, 0.8441, 0.6434], ["O", 0.2042, 0.6057, 0.8453], ["O", 0.8963, 0.0714, 0.9258], ["O", 0.4588, 0.6552, 0.6876]]}, "definitions": "The barrier for holes is the channel's valence edge less the insulator's, and that for electrons is the insulator's conduction edge less the channel's. By our own rule, the glass's valence edge passes over one filled level for every 20 anions, which in oxides usually puts it 0.2 to 0.7 eV under the highest, and with nitrogen can put it further. Its conduction edge passes over up to as many empty levels that are spread over fewer than ten atoms.", "run_times": ["r²SCAN and HSE06 on the channel's crystal (8 atoms): 8 s on 16 vCPUs (Intel Xeon).", "melt, quench and vibrations of the glass with PET-MAD, 6 runs (115 atoms): 2,351 to 2,452 s each on 4 vCPUs (AMD EPYC).", "r²SCAN relaxation of the glass in the DFT code, 6 runs (115 atoms): 103 to 440 s each on 16 vCPUs (AMD EPYC).", "levels of the glass in the DFT code, once with HSE06 and twice with dielectric-dependent PBE0, 6 runs (115 atoms): 226 to 365 s each on 16 vCPUs (AMD EPYC).", "melt and quench of the insulator on the channel with PET-MAD, 10 runs (286 atoms): 726 to 3,423 s each on 16 vCPUs (AMD EPYC, Intel Xeon).", "r²SCAN relaxation of the stack in the DFT code, 10 runs (382 atoms): 170 to 627 s each on 16 vCPUs (AMD EPYC, Intel Xeon)."]}